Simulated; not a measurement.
{"property": "how strain changes a hop's barrier", "host": "β-Si3N4", "formula": "Si3N4", "defect": "an interstitial Mn", "symbol": "Mn_i", "method": "Plane-wave PAW DFT, in a supercell of 168 sites with one k-point away from Γ, Gaussian smearing of 0.01 eV and no symmetry, at 0 K and without vibrations, dispersion or spin–orbit coupling. The starts are the lowest form and the highest saddle of the lowest path for long-range travel that a search with elastic bands had found in r²SCAN, without strain and with an older build. r²SCAN relaxed the atoms to 0.005 eV/Å without strain, and to 0.01 at each strain of the series. The saddle, to twice those forces, came from a minimum-mode search that tested its curvature and order once but not its ends, and was mostly followed by relaxations across that mode and our own Newton steps along it. HSE06 and PBEsol each moved the atoms again, without strain. Each method has its own lattice and elastic constants, and its cutoff's middle is 570 eV in r²SCAN, 510 eV in HSE06 and 510 eV in PBEsol. Each relaxed cell was searched for lower electronic states, with an open shell's net spin held. A strained one starts from the unstrained structure and magnetic order, so another form may come lower under strain. Dipoles come from the stress less the perfect supercell's, averaged over the defect's own symmetry.", "known_error": "This kind missed its check against measurements. The main methods missed five measured migration volumes, all small, by 93% of their mean size on average. Only one was in a host with a gap, germanium, where r²SCAN has the right sign but over twice the size. No saddle's anisotropy was checked. A migration volume can depend on the supercell's size, mostly in oxides and Ge. In r²SCAN a larger supercell changed 13 of 77 migration volumes by over 10% and 0.5 Å³, with a median of 19% among those. Ten of them were among the 32 in oxides, and two among the five in Ge.", "definitions": "Strain and stress are positive in tension. The conventional cell's a lies along x and its b in the plane of x and y, and tensors are listed as xx, yy, zz, yz, xz and xy. The elastic dipole is minus the formation energy's slope in the strain, with the atoms' chemical potentials fixed. The relaxation volume is that energy's slope in the pressure, where 1 Å³ is 6.24 meV/GPa. It's the crystal's change of volume at a fixed number of sites. An atom's listed neighbours are only its nearest, and may leave out bonds that are over about a tenth longer. The barrier is the saddle's energy over the lowest form's, which needn't lie beside it, and leaves out the defect's formation. The migration dipole is the saddle's less the mean over the lowest form's orientations, and a positive migration volume means that pressure raises the barrier. Under biaxial strain the crystal is a film on the named plane with a free face, and under uniaxial stress a bar along the named direction with free sides, both by linear elasticity. Slopes are for the printed orientation under each equivalent plane or direction. The series takes at each sign the one that lowers the energy most, as if the defect could turn, and does so for the form and the saddle separately, so it gives the easiest copy of this hop, which needn't be enough for long-range travel. The barrier's slopes hold only while a strain splits the lowest form's orientations by less than kT.", "notes": ["This charge needn't be the stable one at a given Fermi level.", "Without strain, one such path runs only along one line, or any equivalent one, and the search found none as low that spreads further.", "All the methods share a supercell and k-point that needn't have the host's symmetry. Where an unpaired electron has nearly equal orbitals to choose from, that can pick one or turn the dipole.", "In r²SCAN the program doubted the state or energy of the saddle (changed_orbitals)."], "host_crystal": {"space_group": "P6_3/m", "a_b_c_Å": {"r²SCAN": [7.605, 7.605, 2.906], "HSE06": [7.598, 7.598, 2.903], "PBEsol": [7.624, 7.624, 2.91]}, "volume_per_atom_Å3": {"r²SCAN": 10.4, "HSE06": 10.36, "PBEsol": 10.46}, "bulk_modulus_GPa": {"r²SCAN": 254, "HSE06": 257, "PBEsol": 241}, "elastic_constants_in_r²SCAN_GPa": {"C11": 436, "C12": 197, "C13": 113, "C33": 569, "C44": 109, "C66": 120}, "band_gap_eV": {"r²SCAN": 4.99, "HSE06": 5.78, "PBEsol": 4.18}, "gap_under_pressure_meV_per_GPa": {"r²SCAN": 14.4, "HSE06": 13.8, "PBEsol": 13.3}}, "lowest_form": {"charge": 0, "net_spin_μB": 3, "structure_in_r²SCAN": {"point_group_within_0.04_Å": "1", "in_words": "One Mn lies between the sites, with 6 N at 2.38 to 2.61 Å and 4 Si at 2.60 to 2.83 Å. The largest moments, in μB, are 3.02 on Mn.", "nearest_atoms_Å": ["Mn 0.00 0.00 0.00", "N -2.25 0.14 -0.76", "N -0.87 2.10 0.76", "N -1.23 -2.00 0.74", "N 1.50 1.86 -0.74", "N 1.12 -2.22 -0.74", "Si -2.26 1.04 0.75", "N 2.49 -0.29 0.73", "Si -0.10 2.56 -0.75", "Si -2.05 -1.59 -0.75", "Si 2.32 1.45 0.74"]}, "Bader_charges_and_volumes_in_r²SCAN": "Mn +0.52 e and 14.6 Å³; the perfect host's N -2.41 e and 15.9 Å³; the perfect host's Si +3.22 e and 3.1 Å³", "elastic_dipole_eV": {"r²SCAN": [0.7, 0.8, 12.2, 0.0, 0.2, -0.1], "HSE06": [0.3, 0.3, 11.3, 0.0, 0.0, 0.0], "PBEsol": [-0.6, -0.6, 12.2, 0.0, 0.0, 0.0]}, "relaxation_volume_Å3": {"r²SCAN": 2.7, "HSE06": 2.3, "PBEsol": 2.2}}, "saddle": {"charge": 0, "net_spin_μB": 3, "structure_in_r²SCAN": {"point_group_within_0.04_Å": "1", "in_words": "One Mn lies between the sites, with 2 N at 2.19 to 2.29 Å, 1 Si at 2.40 Å and 2 N at 2.57 to 2.61 Å. The largest moments, in μB, are 3.09 on Mn.", "nearest_atoms_Å": ["Mn 0.00 0.00 0.00", "N -1.38 -1.68 0.28", "N 2.27 0.01 0.27", "Si 0.27 -2.37 0.30", "N -1.00 2.34 0.28", "N 1.08 -2.03 -1.24"]}, "Bader_charges_and_volumes_in_r²SCAN": "Mn +0.45 e and 16.0 Å³", "elastic_dipole_eV": {"r²SCAN": [5.9, 0.8, 10.0, -0.1, 0.2, -0.4], "HSE06": [6.1, 0.6, 9.5, -0.2, 0.3, -0.1], "PBEsol": [3.0, 0.6, 10.5, 0.0, 0.0, -0.9]}, "relaxation_volume_Å3": {"r²SCAN": 3.4, "HSE06": 3.3, "PBEsol": 3.0}}, "hop": {"largest_moves_between_its_ends": "Mn by (0.0, 0.0, 1.4) Å", "barrier_eV": {"r²SCAN": 0.33, "HSE06": 0.35, "PBEsol": 0.4}, "migration_dipole_eV": {"r²SCAN": [5.1, 0.1, -2.2, -0.1, 0.2, -0.4], "HSE06": [5.9, 0.3, -1.9, -0.2, 0.3, -0.1], "PBEsol": [3.7, 1.3, -1.7, 0.0, 0.0, -0.9]}, "migration_volume_Å3": {"r²SCAN": 0.7, "HSE06": 1.0, "PBEsol": 0.8}, "slopes_of_the_barrier": {"meV_per_%_of_biaxial_strain": {"(0 0 1)": {"r²SCAN": -61, "HSE06": -70, "PBEsol": -56}}, "meV_per_%_of_strain_under_uniaxial_stress": {"[1 0 0]": {"r²SCAN": -53, "HSE06": -59, "PBEsol": -33}, "[1 1 0]": {"r²SCAN": 5, "HSE06": 1, "PBEsol": 4}, "[0 1 0]": {"r²SCAN": -4, "HSE06": -1, "PBEsol": -19}}}, "classical_rates_with_an_assumed_prefactor_of_1e13_per_s": {"at_400_°C": {"log10_of_hops_per_s": {"r²SCAN": 10.5, "HSE06": 10.4, "PBEsol": 10.0}, "factor_at_1_GPa_of_pressure": {"r²SCAN": 0.93, "HSE06": 0.9, "PBEsol": 0.92}, "range_of_the_methods_in_decades": 0.5}, "at_1000_°C": {"log10_of_hops_per_s": {"r²SCAN": 11.7, "HSE06": 11.6, "PBEsol": 11.4}, "factor_at_1_GPa_of_pressure": {"r²SCAN": 0.96, "HSE06": 0.95, "PBEsol": 0.96}, "range_of_the_methods_in_decades": 0.3}}}, "agreement_of_the_methods": "Each of the defect's volumes and slopes has 3 methods. Of the 6 that aren't close to zero, they agree on every sign, and their range is a median 24% of the largest size.", "series_in_r²SCAN": {"hydrostatic_pressure": {"volume_change_%": [-1.5, 0.0, 1.5], "pressure_GPa": [3.93, 0.0, -3.69], "lowest_form": {"change_in_formation_energy_meV": [64, 0, -64], "mean_distance_from_Mn_to_its_6_nearest_N_Å": [2.478, 2.49, 2.503]}, "saddle": {"change_in_formation_energy_meV": [81, 0, -81], "mean_distance_from_Mn_to_its_2_nearest_N_Å": [2.237, 2.239, 2.241]}, "barrier_eV": [0.348, 0.332, 0.315]}, "biaxial_strain_on_(0 0 1)": {"strain_%": [-2.0, -1.0, 0.0, 1.0, 2.0], "stress_GPa": [-12.22, -6.0, 0.0, 5.76, 11.26], "volume_change_per_unit_strain": 1.6, "lowest_form": {"change_in_formation_energy_meV": [-63, -33, 0, 33, 64], "mean_distance_from_Mn_to_its_6_nearest_N_Å": [2.445, 2.467, 2.49, 2.513, 2.539]}, "saddle": {"change_in_formation_energy_meV": [55, 27, 0, -28, -58], "mean_distance_from_Mn_to_its_2_nearest_N_Å": [2.21, 2.225, 2.239, 2.254, 2.271]}, "barrier_eV": [0.45, 0.392, 0.332, 0.271, 0.21]}, "uniaxial_stress_along_[1 0 0]_unless_another_is_named": {"strain_%": [-1.0, 0.0, 1.0], "stress_GPa": [-3.38, 0.0, 3.43], "volume_change_per_unit_strain": 0.46, "lowest_form": {"direction": ["[1 1 0]", null, "[0 1 0]"], "change_in_formation_energy_meV": [-16, 0, 2], "mean_distance_from_Mn_to_its_6_nearest_N_Å": [2.485, 2.49, 2.498]}, "saddle": {"direction": ["[1 1 0]", null, "[1 0 0]"], "change_in_formation_energy_meV": [-16, 0, -47], "mean_distance_from_Mn_to_its_2_nearest_N_Å": [2.243, 2.239, 2.272]}, "barrier_eV": [0.332, 0.332, 0.283]}}, "run_times": ["r²SCAN relaxation and search for lower states of the perfect supercell, in the DFT code (168 atoms): 95 s on 8 vCPUs (AMD EPYC).", "r²SCAN relaxation and search for lower states, in the DFT code (169 atoms): 340 s on 8 vCPUs (Intel Xeon).", "r²SCAN relaxations and searches for lower states under strain of the perfect supercell, in the DFT code, 5 runs (168 atoms): 158 to 314 s each on 8 vCPUs (AMD EPYC).", "r²SCAN relaxations and searches for lower states under strain, in the DFT code (169 atoms): 1,290 s on 8 vCPUs (AMD EPYC).", "r²SCAN saddle search and search for lower states, in the DFT code (169 atoms): 7,114 s on 8 vCPUs (Intel Xeon).", "r²SCAN saddle searches and searches for lower states under strain, in the DFT code (169 atoms): 6,722 s on 8 vCPUs (Intel Xeon).", "HSE06 relaxation and search for lower states of the perfect supercell, in the DFT code (168 atoms): 25 s on one H200.", "HSE06 relaxation and search for lower states, in the DFT code (169 atoms): 29 s on one H200.", "HSE06 saddle search and search for lower states, in the DFT code (169 atoms): 61 s on one H200.", "PBEsol relaxation and search for lower states of the perfect supercell, in the DFT code (168 atoms): 61 s on 8 vCPUs (AMD EPYC).", "PBEsol relaxation and search for lower states, in the DFT code (169 atoms): 212 s on 8 vCPUs (Intel Xeon).", "PBEsol saddle search and search for lower states, in the DFT code (169 atoms): 1,135 s on 8 vCPUs (AMD EPYC)."]}